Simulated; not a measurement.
{"formula": "HfMoIr6", "space_group": "P4/mmm", "property": "optical response and colour of a metal", "method": {"name": "r²SCAN", "program": "dft", "known_error": "In our tests on 21 metals, its reflectance near 633 nm missed the measured one by 4 percentage points in the median, but by 19 to 28 in copper, TiN and AuAl₂, and in an earlier test by 38 in VN."}, "notes": ["The spectrum is that of independent particles, without local fields or spin–orbit coupling. The free electrons' damping isn't calculated, but taken as 0.1 eV. The transitions between bands are smeared by 0.1 eV, and their lifetimes, which would smooth peaks and dips, are left out.", "A reflectance is a flat surface's at normal incidence, and the colour is that of its mirror reflection in daylight. They and ε are means over polarisations. The film is free-standing and has that mean ε, and the sunlight is AM1.5G. The sphere is far smaller than the wavelength, and a value for a range is a mean over photon energy.", "The lowest plasmon is taken as the first energy at which ε₁ rises through zero with an ε₂ under 2, or under 5 if that zero is sharp."], "structure": {"cell": {"a": 5.529, "c": 3.89}, "sites": [["Hf", "1a", 0, 0, 0], ["Mo", "1c", 0.5, 0.5, 0], ["Ir", "2f", 0, 0.5, 0], ["Ir", "4k", 0.2577, 0.2577, 0.5]], "relaxed_in": "r²SCAN", "starting_structure": "a calculated one from the Alexandria database"}, "values": {"unscreened_plasma_energy_of_free_electrons_eV": 5.2, "least_unscreened_plasma_energy_over_polarisations_eV": 5.12, "polarisation_of_plasmon_and_onset": "none, as they are those of the mean ε", "lowest_plasmon_eV": null, "interband_onset_eV": null, "reflectance_percent": {"450 nm": 62, "550 nm": 65, "633 nm": 63, "650 nm": 63}, "permittivity_at_633_nm": {"ε1": 7.7, "ε2": 44}, "interband_ε2": {"0.5 eV": 21, "0.75 eV": 36, "1 eV": 45, "1.25 eV": 49, "1.5 eV": 42, "2 eV": 44, "3 eV": 28, "5 eV": 13}, "colour_CIELAB": {"L*": 84, "a*": -1, "b*": 1, "C*": 2}, "sunlight_absorbed_by_an_opaque_piece_percent": 36, "daylight_through_a_10_nm_film_percent": 9, "width_of_hyperbolic_range_eV": 0.0, "absorption_of_a_small_sphere_in_water_um2_per_um3": {"400 to 700 nm": 7.4, "700 to 1350 nm": 2.7}, "mean_interband_ε2_from_800_to_2500_nm": 41}, "ground_state": {"method": "r²SCAN", "program": "dft", "energy_above_hull_meV_per_atom": 0, "magnetic_order": "none"}, "notes_on_the_results": {"notes": ["The free electrons' plasma energy is 5.20 eV (5.2 across c and 5.1 along c). The mean ε₁ first rises through zero at 0.66 eV, but with an ε₂ of 40 that is too damped to count as a plasmon. The mean ε has no plasmon up to 24 eV.", "Up to 8 eV, the mean ε₂ of the transitions between bands has a local peak of 49 at 1.2 eV. It is already over 1 at 0.3 eV, the lowest energy that is looked at, so no onset is given.", "At 633 nm, depending on the polarisation, it reflects 62% across c and 65% along c, a contrast of 3 points.", "The absorption of a small sphere of it in water has no strong, clear peak between 0.5 and 5 eV, but rises to 37 μm² per μm³ by 5 eV. The sphere's plasmon needs ε₁ near −3.5 and a small ε₂."]}, "run_times": {"this_property": ["r²SCAN single point with independent-particle optics (8 atoms, 504 k-points, 252-point k-mesh for the optics, 150 bands, k·p interpolation between the k-points): 1.9 min on 4 vCPUs (AMD EPYC)."]}}